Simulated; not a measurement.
{"material": "amorphous Si₆₁Al₂₅B₁₄ oxide", "family": "silicate glasses and oxynitrides", "design": {"base": "Si", "second": "Al", "second_percent": 25, "third": "B", "third_percent": 14, "fourth": null, "fourth_percent": 0, "nitrogen": 0}, "nominal_atomic_percent": {"Al": 8.91, "B": 4.99, "O": 64.35, "Si": 21.75}, "method": "One cell of this glass, which learned potentials quenched from the melt and DFT then relaxed. One cell's values scatter about the glass's. Springs kept the hot anions from pairing. So fast a quench leaves more disorder than a real glass has, and the composition may really crystallise or unmix. VASP then calculated the cells in r²SCAN+rVV10 at one k-point, without spin. A cell counts as relaxed if no force is over 0.15 eV/Å. A learned potential proposes how the ions follow a strain or a field, and directions in which it slides are pinned. That can leave one cell's modulus a fifth too high. The moduli are Voigt's averages, an upper bound. Neighbours are counted within 1.32 times the cation's usual distance to its three nearest anions, and their means are over the cations. The mean bond length averages each kind of bond's median. The formation energy is from the elements' crystals and molecules, whose runs had their own cutoff and k-meshes, with no correction. The electrons' responses are plain r²SCAN's. The spectrum is of independent electrons on a finer mesh, with the empty bands raised by HSE06's shift. Tauc's line is fitted where α is 30,000 to 200,000 per cm, and no gap is given where it ends well below the cells' lowest transitions. The index is at 633 nm, from ε∞ in a finite field, with that spectrum's dispersion.", "check_against_measurements": {"summary": "Against measurements on dense films and bulk glasses of oxides and oxynitrides, this method's mean error, and its root-mean-square error in a change, were: density 1% low and 5% (45 cases); Young's modulus 18% low and 21% (29 cases); index 1% high and 3% (34 cases); dielectric constant κ 3% low and 37% (76 cases); Tauc gap 13% low and 23% (31 cases, and 1 with no value). Over amorphous materials of all sorts, they were 1% high and 2% for 50 bond lengths, and 1% high and 13% for 53 coordination numbers. No formation energy or thermal conductivity was compared.", "properties": {"density": {"bar": "met", "least_change_taken_as_resolved": "12%"}, "Young's modulus": {"bar": "missed, with an error in a change of 21% (23% among films), against a bar of 11% and 64% for predicting no change", "least_change_taken_as_resolved": "26%"}, "refractive index": {"bar": "missed, with an error in a change of 4.1% among films, against a bar of 3.5% and 19% for predicting no change", "least_change_taken_as_resolved": "7%"}, "dielectric constant κ": {"bar": "missed, with an error in a change of 37% (45% among films), against a bar of 15% and 90% for predicting no change", "least_change_taken_as_resolved": "57%"}, "Tauc gap": {"bar": "missed, with an error in a change of 23%, against a bar of 9% and 39% for predicting no change", "least_change_taken_as_resolved": "26%"}, "mean bond length": {"bar": "missed, with an error in a change of 2.7% among films, against a bar of 2% and 22% for predicting no change", "least_change_taken_as_resolved": "4%"}, "mean coordination number": {"bar": "missed, with an error in a change of 13% (15% among films), against a bar of 10% and 69% for predicting no change", "least_change_taken_as_resolved": "17%"}}}, "atoms_in_the_cell": {"Al": 9, "B": 5, "O": 65, "Si": 22}, "density_g_per_cm3": 2.19, "youngs_modulus_gpa": 69.029, "mean_coordination": 3.889, "mean_bond_length_angstrom": 1.63, "formation_energy_ev_per_atom": -2.942, "bulk_modulus_gpa": 39.77, "shear_modulus_gpa": 28.508, "failures": [], "structure_from_the_learned_potential": {"cubic_cell_side_angstrom": 11.423, "positions_angstrom": {"Al": [[3.429, 0.191, 11.114], [10.917, 1.252, 9.121], [3.087, 0.73, 3.074], [2.486, 4.342, 9.212], [8.423, 2.025, 2.04], [8.812, 8.38, 0.593], [1.882, 10.324, 1.529], [11.374, 8.014, 5.928], [1.282, 5.912, 6.968]], "B": [[10.322, 2.347, 0.93], [0.65, 3.116, 10.916], [6.779, 7.332, 4.906], [8.525, 3.734, 4.341], [8.289, 4.239, 7.949]], "O": [[1.858, 3.572, 10.616], [0.873, 5.001, 8.445], [2.385, 10.538, 3.404], [8.329, 7.625, 10.517], [3.523, 7.713, 10.542], [2.506, 9.994, 11.287], [10.982, 0.315, 10.557], [7.866, 10.084, 6.259], [3.121, 3.271, 5.14], [10.712, 5.771, 10.341], [3.877, 7.541, 7.973], [9.617, 4.609, 8.188], [7.764, 3.082, 8.41], [7.559, 5.096, 7.191], [7.178, 0.195, 4.188], [4.891, 10.592, 8.435], [9.935, 1.053, 1.403], [7.502, 8.232, 1.732], [2.928, 1.11, 9.737], [7.346, 1.175, 6.66], [9.478, 4.727, 4.64], [0.209, 10.483, 1.42], [8.831, 2.704, 3.571], [0.894, 7.833, 10.807], [3.253, 8.04, 4.199], [6.247, 8.243, 4.064], [5.104, 11.363, 10.944], [0.293, 5.799, 3.392], [5.922, 7.024, 9.562], [2.994, 3.128, 7.926], [2.82, 0.466, 1.331], [10.248, 7.43, 0.991], [5.379, 10.982, 5.888], [6.693, 9.548, 9.939], [7.268, 3.881, 4.879], [8.008, 7.55, 5.465], [1.842, 3.846, 2.766], [2.828, 5.324, 6.656], [10.018, 8.619, 6.706], [2.118, 8.527, 2.162], [11.065, 3.133, 9.844], [6.977, 0.68, 9.215], [6.939, 1.236, 1.848], [1.786, 1.547, 3.862], [3.198, 9.676, 6.569], [9.285, 3.177, 0.944], [7.719, 8.118, 7.987], [6.069, 6.2, 5.247], [9.243, 10.072, 0.397], [0.223, 2.603, 0.652], [0.537, 3.748, 5.034], [1.411, 7.693, 7.0], [0.879, 5.669, 0.89], [5.192, 4.072, 6.54], [0.657, 8.817, 4.597], [3.805, 5.37, 9.442], [2.073, 9.239, 8.913], [4.741, 0.999, 3.361], [2.926, 6.063, 2.446], [3.309, 0.774, 7.067], [0.903, 1.417, 8.118], [4.837, 7.886, 1.941], [9.46, 1.124, 8.268], [11.326, 6.147, 5.87], [5.834, 10.247, 2.389]], "Si": [[6.972, 11.316, 5.744], [10.454, 11.077, 0.525], [6.203, 8.68, 2.493], [2.016, 9.045, 3.845], [2.215, 8.655, 10.42], [3.602, 3.938, 6.502], [1.797, 3.076, 4.201], [8.415, 8.611, 6.631], [10.822, 4.665, 9.218], [2.485, 1.476, 8.261], [2.698, 8.555, 7.597], [11.334, 6.732, 0.103], [7.197, 8.068, 9.517], [11.038, 5.037, 4.648], [4.346, 6.879, 9.404], [7.909, 1.468, 8.156], [6.53, 4.822, 5.967], [1.47, 5.351, 2.34], [3.451, 7.555, 2.625], [6.14, 0.338, 2.917], [5.945, 10.934, 9.666], [4.244, 10.877, 6.995]]}}, "structure_relaxed_by_dft": {"cubic_cell_side_angstrom": 11.402, "positions_angstrom": {"Al": [[3.399, 0.196, 11.095], [10.9, 1.254, 9.099], [3.065, 0.74, 3.07], [2.493, 4.316, 9.208], [8.404, 2.024, 2.027], [8.806, 8.356, 0.581], [1.876, 10.308, 1.536], [11.354, 7.995, 5.931], [1.279, 5.892, 6.963]], "B": [[10.291, 2.351, 0.924], [0.66, 3.103, 10.916], [6.769, 7.331, 4.892], [8.51, 3.722, 4.331], [8.269, 4.237, 7.944]], "O": [[1.864, 3.562, 10.615], [0.881, 4.978, 8.437], [2.398, 10.512, 3.402], [8.342, 7.608, 10.473], [3.528, 7.705, 10.526], [2.495, 9.976, 11.276], [10.977, 0.322, 10.538], [7.886, 10.096, 6.229], [3.111, 3.228, 5.136], [10.696, 5.739, 10.336], [3.88, 7.529, 7.958], [9.602, 4.589, 8.182], [7.733, 3.083, 8.406], [7.546, 5.1, 7.184], [7.161, 0.213, 4.159], [4.869, 10.543, 8.425], [9.893, 1.048, 1.385], [7.49, 8.226, 1.711], [2.903, 1.106, 9.713], [7.331, 1.2, 6.633], [9.457, 4.725, 4.622], [0.204, 10.472, 1.432], [8.821, 2.695, 3.553], [0.897, 7.806, 10.784], [3.259, 8.015, 4.193], [6.235, 8.236, 4.041], [5.074, 11.351, 10.928], [0.31, 5.79, 3.394], [5.926, 7.0, 9.544], [2.989, 3.119, 7.911], [2.797, 0.48, 1.331], [10.231, 7.407, 1.006], [5.387, 10.949, 5.88], [6.669, 9.522, 9.957], [7.258, 3.862, 4.885], [7.999, 7.561, 5.449], [1.849, 3.822, 2.769], [2.815, 5.311, 6.611], [10.007, 8.602, 6.724], [2.108, 8.505, 2.162], [11.054, 3.105, 9.833], [6.942, 0.664, 9.174], [6.913, 1.247, 1.817], [1.742, 1.52, 3.86], [3.191, 9.655, 6.542], [9.251, 3.179, 0.926], [7.668, 8.145, 7.957], [6.067, 6.194, 5.234], [9.229, 10.043, 0.379], [0.218, 2.612, 0.679], [0.529, 3.737, 5.036], [1.41, 7.671, 6.995], [0.888, 5.649, 0.893], [5.184, 4.066, 6.535], [0.659, 8.792, 4.597], [3.8, 5.358, 9.415], [2.075, 9.228, 8.897], [4.72, 1.016, 3.351], [2.938, 6.039, 2.444], [3.32, 0.774, 7.047], [0.893, 1.417, 8.073], [4.827, 7.882, 1.919], [9.433, 1.127, 8.264], [11.299, 6.135, 5.87], [5.81, 10.241, 2.374]], "Si": [[6.97, 11.315, 5.719], [10.433, 11.058, 0.521], [6.189, 8.675, 2.472], [2.02, 9.023, 3.848], [2.214, 8.638, 10.403], [3.595, 3.925, 6.485], [1.781, 3.051, 4.204], [8.405, 8.617, 6.617], [10.809, 4.639, 9.209], [2.477, 1.475, 8.23], [2.697, 8.537, 7.58], [11.316, 6.708, 0.111], [7.187, 8.056, 9.498], [11.016, 5.031, 4.645], [4.348, 6.862, 9.389], [7.883, 1.474, 8.139], [6.518, 4.815, 5.959], [1.481, 5.327, 2.34], [3.45, 7.534, 2.615], [6.116, 0.356, 2.894], [5.918, 10.902, 9.657], [4.243, 10.847, 6.978]]}}, "run_times": ["melt and quench on the learned potential PET-MAD-S 1.6 (with VASP's single points, to correct its pressure), 6 runs (101 atoms): 3,156 to 5,636 s each on 4 vCPUs (AMD EPYC, Intel Xeon).", "r²SCAN+rVV10 relaxation in VASP, 6 runs (101 atoms): 254 to 665 s each on 16 vCPUs (AMD EPYC).", "r²SCAN response to a field in VASP, 4 runs (101 atoms): 656 to 2,506 s each on 16 vCPUs (AMD EPYC, Intel Xeon).", "r²SCAN+rVV10 force constants in VASP, 4 runs (101 atoms): 476 to 763 s each on 16 vCPUs (AMD EPYC).", "r²SCAN+rVV10 elastic constants in VASP, 6 runs (101 atoms): 714 to 1,279 s each on 16 vCPUs (AMD EPYC, Intel Xeon).", "HSE06 levels in VASP, 4 runs (101 atoms): 89 to 156 s each on 16 vCPUs (AMD EPYC, Intel Xeon).", "r²SCAN optical spectrum in VASP, 4 runs (101 atoms): 454 to 1,064 s each on 16 vCPUs (AMD EPYC).", "r²SCAN response to a field in VASP (again, by damped steps, as the Born charges had missed their sum rule) (101 atoms): 2,555 s on 16 vCPUs (AMD EPYC)."]}